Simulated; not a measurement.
{"formula": "EuPdH3", "space_group": "Pm-3m", "property": "electric field gradients and quadrupole couplings", "method": {"name": "r²SCAN", "program": "dft", "known_error": "In our tests on 74 crystals, none a known magnet or with a U, 83 quadrupole couplings lay typically 10% from the measured ones, but small ones can be far off, and in four salts with nearly degenerate d orbitals Fe's Mössbauer splittings were mostly 1.6 to 3 times too large."}, "notes": ["The gradients are for atoms at rest. Vzz is the tensor's principal value of largest size. A coupling is the size of eQVzz/h, for the isotope's tabulated quadrupole moment Q (Stone, IAEA, INDC(NDS)-0833, 2021).", "Spin–orbit coupling is left out, which can move the gradients at and beside Eu. In our tests it moved some heavy elements' by next to nothing, and Bi's in Bi₂Se₃ by over half.", "The gradients are those of the magnetic state, whose order, uneven filling of the orbitals or slight distortion can give a site a gradient or an asymmetry that the structure's symmetry forbids. Where it makes a site's atoms differ, the largest is given. An NQR line leaves out the hyperfine field of that order, which would split it.", "Our tests had no ²H.", "The remaining notes are on the crystal's structure and ground state.", "r²SCAN puts Eu's filled 4f levels too high, which narrows the gap of a compound of divalent Eu or closes it, and its volume can be 5% too small.", "r²SCAN can choose the wrong magnetic order in a metal."], "values": {"sites": {"Eu": {"Vzz_1e21_V_per_m2": 0.0}, "Pd": {"Vzz_1e21_V_per_m2": 0.0}, "H": {"Vzz_1e21_V_per_m2": 0.3, "asymmetry": 0.0, "Vzz_axis": "along ⟨100⟩ (towards a neighbouring Pd)", "isotope": "2H", "quadrupole_coupling_size_MHz": 0.021, "highest_NQR_line_MHz": 0.015}}}, "structure": {"cell": {"a": 3.789}, "sites": [["Eu", "1a", 0, 0, 0], ["Pd", "1b", 0.5, 0.5, 0.5], ["H", "3c", 0, 0.5, 0.5]], "relaxed_in": "r²SCAN", "starting_structure": "a measured one, of the deuterated compound, from the Crystallography Open Database"}, "ground_state": {"method": "r²SCAN", "program": "dft", "energy_above_hull_meV_per_atom": 0, "magnetic_order": "ferromagnetic"}, "notes_on_the_results": {"notes": ["Among the atoms of H, Vzz lies along 3 different directions."]}, "run_times": {"this_property": ["r²SCAN single point with electric field gradients, 2 runs (5 atoms, spin-polarised): 17 s (3,456 k-points) and 23 s (6,750 k-points) on 4 vCPUs (AMD EPYC)."]}}